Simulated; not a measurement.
{"material": "amorphous Si₅₀Ca₄₀P₁₀ oxide", "nominal_atomic_percent": {"Ca": 15.09, "O": 62.26, "P": 3.77, "Si": 18.87}, "how_its_cells_were_made": "The learned potential PET-MAD-S 1.6 cooled 6 melts of about 101 atoms (starting temperature 3600 to 4500 K) at 78 to 98 K/ps, with its pressure corrected to DFT's, to 45% of their starting temperature, and then to 300 K in a few ps. VASP, in r²SCAN+rVV10 without spin, then relaxed each glass's atoms and volume at 0 K. Springs kept the hot anions from pairing. So fast a quench leaves more disorder than a real glass has, and the composition may really crystallise or unmix.", "cell": "Number 6 of 6. One cell's values scatter about the glass's.", "atoms_in_the_cell": {"Ca": 15, "O": 63, "P": 4, "Si": 19}, "structure": {"method": "A learned potential's quench, last relaxed in r²SCAN+rVV10 by our DFT code.", "cubic_cell_side_angstrom": 11.183, "positions_angstrom": {"Ca": [[9.95, 9.06, 6.47], [8.6, 5.57, 5.02], [5.54, 1.38, 3.06], [9.1, 1.45, 8.74], [5.38, 7.7, 5.24], [9.43, 2.72, 2.72], [9.86, 6.11, 0.38], [3.79, 8.62, 8.72], [2.58, 6.03, 5.1], [0.44, 3.26, 5.78], [6.79, 5.39, 8.09], [2.4, 2.56, 1.95], [4.42, 0.63, 6.73], [11.12, 9.04, 10.15], [1.2, 0.92, 8.07]], "O": [[9.38, 7.26, 2.49], [7.97, 4.19, 0.4], [8.8, 10.73, 4.85], [10.97, 0.3, 9.93], [3.65, 7.53, 3.76], [8.0, 4.47, 2.99], [6.1, 11.05, 1.04], [8.67, 6.32, 7.32], [4.87, 3.16, 6.53], [3.15, 2.05, 8.02], [5.95, 7.64, 7.88], [3.39, 4.3, 0.01], [5.59, 3.35, 4.16], [7.3, 9.0, 2.2], [4.71, 9.02, 1.86], [0.22, 10.54, 0.99], [0.95, 9.04, 5.79], [7.18, 7.13, 4.06], [6.42, 8.81, 10.93], [7.97, 3.53, 8.95], [3.25, 8.17, 6.4], [5.59, 4.61, 1.54], [6.93, 4.44, 6.05], [2.44, 10.21, 7.53], [0.02, 5.33, 7.25], [7.85, 0.88, 6.59], [10.93, 2.85, 8.16], [3.94, 4.58, 8.55], [0.62, 6.57, 3.22], [10.19, 5.35, 9.38], [2.37, 4.18, 6.46], [1.76, 4.37, 3.45], [2.91, 6.54, 9.86], [7.26, 9.34, 6.34], [7.55, 1.66, 10.66], [10.01, 7.42, 5.01], [9.81, 2.08, 4.97], [10.59, 4.6, 4.21], [9.07, 8.06, 10.69], [3.33, 1.37, 3.71], [2.28, 8.93, 10.36], [5.37, 10.19, 7.98], [7.79, 1.34, 2.12], [4.76, 5.44, 5.44], [10.3, 0.24, 7.01], [5.93, 11.17, 4.92], [1.58, 1.3, 5.76], [10.27, 1.63, 0.81], [0.6, 7.14, 0.06], [8.41, 10.55, 0.02], [1.03, 0.26, 3.36], [4.48, 2.29, 1.24], [11.05, 4.56, 1.76], [1.46, 4.35, 9.47], [5.76, 3.57, 10.36], [1.54, 1.39, 0.24], [10.69, 7.85, 8.23], [2.97, 10.36, 5.11], [7.3, 6.49, 1.41], [2.25, 9.37, 2.33], [3.02, 7.16, 1.18], [10.98, 9.14, 3.16], [7.83, 9.47, 8.83]], "P": [[0.16, 0.78, 0.19], [2.33, 9.39, 6.22], [0.4, 4.99, 3.11], [5.56, 4.12, 5.43]], "Si": [[7.96, 9.15, 10.44], [2.93, 4.93, 9.77], [9.39, 0.81, 5.8], [6.56, 9.13, 7.84], [3.46, 3.48, 7.38], [7.74, 7.5, 2.62], [0.09, 4.35, 8.61], [10.1, 6.39, 8.01], [4.81, 3.64, 0.51], [2.14, 7.48, 11.03], [10.56, 7.65, 3.56], [3.39, 8.21, 2.36], [7.31, 10.82, 5.59], [2.21, 0.58, 4.49], [7.35, 3.26, 10.38], [0.85, 10.11, 2.46], [7.57, 0.6, 0.74], [7.17, 4.89, 1.71], [6.08, 9.44, 1.22]]}}, "density": {"method": "The volume that VASP's r²SCAN+rVV10 gave after the learned potential's quench.", "known_error": "It was 4% from the measured density (root mean square) in 45 oxide glasses and dense films.", "g_per_cm3": 2.69}, "thermal_conductivity": {"method": "Calculated by the harmonic theory of Allen and Feldman, in r²SCAN+rVV10 without spin, by our plane-wave PAW DFT code. That relaxed the cell's atoms again at its volume, to 0.003 eV/Å, and found its force constants by perturbation theory, at 500 eV and Γ. They were interpolated to 4×4×4 wavevectors, with the long-ranged forces of the Born charges. A mode's diffusivity sums its couplings to the others by the heat flux, and we gave that sum's delta function a Gaussian's standard deviation of 1.3 meV, which is four spacings of the lower half of the modes. The modes have Bose–Einstein statistics, and the structure is frozen at every temperature. Anharmonicity, the long free paths of sound waves, any electrons' heat and a film's interfaces are left out.", "known_error": "It usually reads low, and it failed its check on films. For about 55 bulk oxide glasses at room temperature, it gave a median 0.8 of the measured value, and 0.65 to 1.1 for eight in ten. About a quarter of those were measured as diffusivities, which we multiplied by our own heat capacities. For 19 oxide and nitride films the median was 0.8 too, but that range was 0.5 to 1.6, and it predicted the changes between one laboratory's films no better than assuming none. In–Zn and In–Ga–Zn oxides read 0.45 to 0.75, and no oxide of Hf or Zr could be checked. Other temperatures are nearly unchecked, and the cold values can be much lower still, as Si₃N₄'s was at 100 K.", "at_300_k_w_per_m_k": 0.735, "along_x_y_and_z_at_300_k_w_per_m_k": [0.778, 0.745, 0.681], "by_temperature_w_per_m_k": {"100 K": 0.428, "150 K": 0.559, "200 K": 0.64, "250 K": 0.695, "300 K": 0.735, "400 K": 0.788, "500 K": 0.822, "600 K": 0.843}}, "dielectric_response": {"method": "Perturbation theory in r²SCAN+rVV10 by our DFT code, on a shifted 2×2×2 mesh, with the ions' part from the harmonic modes at Γ. One soft mode can dominate that part in a cell.", "known_error": "These weren't themselves checked against measurements. In 356 oxide cells both constants were a median 2% above those of a method in VASP, whose static constant erred by about 25% against measured oxides. That one was 1.6 to 1.8 times too high for five of nine films with much La or Zr, and only 0.4 to 0.6 of the four highest measured constants, those of Nb₂O₅, SrTa₂O₆, LaLuO₃ and a bismuth borate.", "electronic_dielectric_constant": 2.53, "static_dielectric_constant": 6.7, "mean_born_charges_e": {"Ca": 2.37, "O": -1.69, "P": 3.27, "Si": 3.05}}, "run_times": ["r²SCAN+rVV10 relaxation, perturbation theory with a field and Allen–Feldman sums in our DFT code (101 atoms): 466 s on 16 vCPUs (AMD EPYC)."]}